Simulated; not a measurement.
{"formula": "HfZrN", "space_group": "P3m1", "property": "surface energy and work function", "of": {"face": "(1 0 -1 0)", "terminations": ["Zr, with N at 0.94 Å beneath it as cut", "Hf, with N at 0.94 Å beneath it as cut"]}, "method": {"name": "r²SCAN on a slab", "program": "dft", "known_error": "In our r²SCAN tests on four faces of Fe and Ni, work functions were 0.25 to 1.0 eV too low, and Fe's mean surface energy matched measurement; other magnets' are untested."}, "notes": ["The slab was started in the crystal's magnetic order, and no other was tried at the face.", "The surface stress is rough: in our test on one face of a metal, it went from 0.8 to 1.9 N/m with the mesh and the thickness.", "The slab's two sides differ, so its energy and stress are their means, and any pair of numbers is in the order of the terminations.", "The slab is bare and stoichiometric. A learned potential (PET-OMat) chose its cut and starting positions, from which r²SCAN relaxed it, with its middle held. A reconstruction may have been missed, and no other thickness was tried.", "The values leave out spin–orbit coupling."], "caution": "The crystal's structure or ground state is in some doubt; see the notes after the results.", "values": {"mean_surface_energy_J_per_m2": 2.45, "work_function_eV": [3.67, 3.89], "mean_tensile_surface_stress_averaged_over_directions_N_per_m": 2.5, "outer_atoms_move_out_from_slab_middle_A": [{"Zr": -0.15}, {"Hf": -0.21}]}, "structure": {"cell": {"a": 3.255, "c": 5.215}, "sites": [["Hf", "1a", 0, 0, 0], ["Zr", "1b", "1/3", "2/3", 0.4882], ["N", "1c", "2/3", "1/3", 0.2364]], "relaxed_in": "r²SCAN", "starting_structure": "a calculated one from the Alexandria database", "slab": {"atoms": 12, "thickness_A": 11.3, "surface_cell": {"a": 3.25, "b": 5.21, "gamma": 90.0}}}, "ground_state": {"method": "r²SCAN", "program": "dft", "energy_above_hull_meV_per_atom": 20, "magnetic_order": "ferromagnetic", "kind_of_order_is_decided_in_this_method": false}, "notes_on_the_results": {"notes": ["The cut breaks 23.6 Hf–Zr (3.16 to 3.26 Å), 11.8 Hf–Hf (3.25 Å), 11.8 Zr–Zr (3.25 Å), 5.9 Hf–N (2.25 Å) and 5.9 Zr–N (2.29 Å) bonds per nm², for the two new faces together.", "Another cut of this face gives 2.34 J/m², as the mean of its two sides.", "The remaining notes are on the crystal's structure and ground state.", "DFT often gives a metal weak moments that the real one lacks, so this one's may not be real."]}, "run_times": {"this_property": ["The learned potential PET-OMat, first guess at the structure, which DFT may not use (3 atoms): 7 s on 4 vCPUs (Intel Xeon).", "The learned potential PET-OMat, screening and relaxations of candidate slabs, 3 runs (at most 96 atoms): from 25 s (1 face) to 68 s (12 faces) on 16 vCPUs (AMD EPYC), summing to 2.0 min.", "r²SCAN relaxation in a fixed cell, 2 runs (spin-polarised, cell with vacuum): 84 s (9 atoms, 144 k-points, 4 steps) and 2.4 min (15 atoms, 72 k-points, 5 steps) on 4 vCPUs.", "r²SCAN relaxation in a fixed cell, 2 runs (spin-polarised, cell with vacuum, 5 steps): 46 s (12 atoms, 84 k-points) and 3.9 min (24 atoms, 48 k-points) on 16 vCPUs (AMD EPYC).", "r²SCAN single point, 8 runs (spin-polarised): from 38 s (3 atoms, 3,757 k-points) to 8.8 min (15 atoms, 153 k-points, cell with vacuum) on 4 vCPUs, summing to 29 min.", "r²SCAN single point, 4 runs (spin-polarised): from 57 s (12 atoms, 187 k-points, cell with vacuum) to 5.1 min (24 atoms, 102 k-points, cell with vacuum) on 16 vCPUs (AMD EPYC), summing to 9.4 min.", "Together these used 6.5 vCPU-hours.", "These runs were for 4 cuts of its faces together."]}}